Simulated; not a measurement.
{"formula": "CoRuZnGe", "space_group": "F-43m", "property": "Bader charges", "method": {"name": "r²SCAN, with Bader's analysis of the density", "program": "our DFT code", "known_error": "In our tests on over 100 crystals, our DFT code's and VASP's mean charges of an element differed by 0.01 e in the median, and by about 0.3 e at most, in perchlorates, where our DFT code's match a calculation with all the electrons."}, "notes": ["A Bader charge is not an oxidation state: in a salt it's usually smaller, and in an alloy it also counts how the atoms share the space.", "Our own script averages the atoms' charges, and gives any maximum of the density on a bond between two like atoms of a non-metal or metalloid to those atoms.", "Electrons between the atoms, as in an electride, count as an atom's unless the density has a maximum there.", "The remaining notes are on the crystal's structure and ground state.", "r²SCAN puts the magnetic metals Cr, Fe and Co too low in energy beside many of their compounds, so one that has been made can seem unstable, most of all where that element is among its competing phases."], "caution": "The crystal's structure or ground state is in some doubt; see the notes after the results.", "structure": {"cell": {"a": 5.86}, "sites": [["Co", "4a", 0, 0, 0], ["Ru", "4b", 0.5, 0.5, 0.5], ["Zn", "4c", 0.25, 0.25, 0.25], ["Ge", "4d", 0.75, 0.75, 0.75]], "relaxed_in": "r²SCAN", "starting_structure": "a calculated one from the Open Quantum Materials Database"}, "values": {"mean_charges_e": {"Co": 0.0, "Ru": -0.6, "Zn": 0.41, "Ge": 0.18}, "mean_basin_volumes_Å3": {"Co": 11.3, "Ru": 15.9, "Zn": 10.2, "Ge": 12.8}}, "ground_state": {"method": "r²SCAN", "program": "our DFT code", "energy_above_hull_meV_per_atom": 97, "magnetic_order": "antiferromagnetic"}, "notes_on_the_results": {"notes": ["The remaining notes are on the crystal's structure and ground state.", "Only some starts reach its moments, and DFT often gives such a metal moments that the real one lacks, so this one's may not be real."]}, "run_times": {"this_property": ["Our DFT code, r²SCAN single point with Bader charges, 2 runs (8 atoms, 864 k-points, spin-polarised): 66 s to 3.5 min each on 4 vCPUs (AMD EPYC)."]}}